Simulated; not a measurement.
{"reaction": "B(OEt)3 → B(OEt)2 + OEt", "what": "Loss of OEt from triethoxyborane (TEB) as a radical, in the gas", "ligands": {"OEt": "ethoxo"}, "about": "Each species is calculated as one uncharged molecule in vacuum, in its lowest form found, whatever its form in a real solid, liquid or vapour. Molecules are chosen to fill series, and some have never been made.", "series": ["Loss of OEt from M(OEt)3 as a radical, in the gas", "Loss of X from BX3 as a radical, in the gas", "Loss of OEt from B(OEt)Z2 as a radical, in the gas"], "method": {"program": "The DFT code, in Gaussian basis sets, with all electrons and scalar relativity (X2C).", "structures": "Shapes, conformers and spins were searched with the learned potential OrbMol-v2. The lowest few of each spin were then relaxed in PBE0-D3(BJ), which also gave the harmonic vibrations. That used x2c-TZVPPall on C and H, and the energies' basis on other atoms.", "energies": "Single points on those structures, each with a search for lower electronic states, in x2c-TZVPPall (quadruple zeta from K on) with added diffuse functions, and with no counterpoise correction. Open shells are unrestricted, and so is a singlet where that lowers it. Each species has the spin that is lowest in ωB97M-V, which is the main method. ωB97M(2) is a double hybrid.", "CCSD(T)": "On restricted Hartree–Fock orbitals, in x2c-TZVPPall, plus MP2's change on going to x2c-QZVPPall with added diffuse functions. Hf to Hg instead have cc-pwCVTZ-PP and cc-pwCVQZ-PP, with core potentials. The valence is correlated, with any shells just under it, and the rest is frozen. It isn't extrapolated to a complete basis.", "thermal_terms": "An ideal gas at 1 bar, of rigid rotors with PBE0-D3(BJ)'s unscaled harmonic vibrations. The entropy of modes under about 100 cm⁻¹ is damped by Grimme's formula. Only one conformer counts, so entropies and free energies of floppy molecules are rough. All the methods share these terms, and the spin–orbit shift.", "charges_and_bond_orders": "Intrinsic charges and spin populations come from the DFT code's own form of intrinsic atomic orbitals, and bond orders are Wiberg–Mayer indices in similar orbitals.", "spin_orbit_coupling": "Only degenerate radicals' first-order lowering is counted, from their PBE0 orbitals, or for a free atom from the DFT code's built-in PBE atom."}, "check_against_measurements": "This reaction counts as unchecked, as the check had too few cases like it. On 36 measured main-group bond enthalpies (nearly all to H, halogens or alkyls, and none of them to Ga or In), ωB97M-V is off by a mean of 10 kJ/mol (3.1%), and passes the marks that were set beforehand.", "check_of_the_search": "Of 139 random reactions that were searched again, with 2.5 times the effort and other random starts, 0 of 263 species and 2 of 32 saddles came out over 4 kJ/mol lower. The largest fall in a barrier was 41 kJ/mol (13%). The reaction enthalpies moved by a mean of 0.1 kJ/mol (0.04%). That leaves out 1 whose repeat hadn't ended.", "products_less_reactants": {"enthalpy_at_298_K_kJ_per_mol": {"ωB97M-V": 566.2, "PBE0-D3(BJ)": 535.7, "r²SCAN-D4": 525.5, "ωB97M(2)": 565.3, "CCSD(T)": 568.9}, "agreement": "The 5 values agree on its sign. They span 43 kJ/mol, or 8% of ωB97M-V's.", "its_parts_kJ_per_mol": {"ωB97M-V electronic energy": 586.8, "spin–orbit shift": 0.0, "PBE0-D3(BJ) zero-point energy": -24.9, "heating to 298 K": 4.2}, "PBE0-D3(BJ)_entropy_at_298_K_J_per_mol_K": 220, "ωB97M-V_Gibbs_energy_at_1_bar_kJ_per_mol": {"298 K": 501, "500 K": 455, "700 K": 409}, "D3(BJ)_dispersion's_part_of_PBE0's_value_kJ_per_mol": 10.2}, "the_broken_bond_in_PBE0-D3(BJ)": {"ligand": "OEt", "distances_Å": {"B–O": 1.364}, "bond_order": 1.07, "relaxed_force_constant_N_per_m": 605, "ligand's_intrinsic_charge_e": -0.22, "ligand's_Bader_charge_e": -0.79, "electronic_energy_to_part_the_unrelaxed_fragments_kJ_per_mol": 567, "their_relaxation_afterwards_kJ_per_mol": {"the rest": -4, "the ligand": -8}}, "ceilings_on_the_rate": {"method": "A rough ceiling, as no path was searched: the equilibrium constant, times the rate at which the two products would rejoin if every collision of hard spheres 5 Å across did so, and at most kT/h. A barrier to rejoining, a change of spin or the need to line up makes the real rate lower, perhaps by powers of ten. It's the forward rate alone, in the high-pressure limit, so a small molecule at a reactor's pressure can be far slower, and a surface far faster. The rates aren't checked against measurements, and an error of 10 kJ/mol changes one 8-fold at 300 °C. The methods share their entropies, whose error can be tenfold too, and isn't in the spread.", "200 °C": {"log10_of_the_rate_per_s": {"ωB97M-V": -41.0, "PBE0-D3(BJ)": -37.7, "r²SCAN-D4": -36.5, "ωB97M(2)": -40.9, "CCSD(T)": -41.3}, "spread_across_methods_in_powers_of_ten": 4.8, "in_ωB97M-V": {"set_by": "the products' parting", "ΔH_kJ_per_mol": 566, "log10_of_the_prefactor_of_exp(−ΔH/RT)_per_s": 21.5}}, "300 °C": {"log10_of_the_rate_per_s": {"ωB97M-V": -30.1, "PBE0-D3(BJ)": -27.3, "r²SCAN-D4": -26.4, "ωB97M(2)": -30.0, "CCSD(T)": -30.3}, "spread_across_methods_in_powers_of_ten": 4.0, "in_ωB97M-V": {"set_by": "the products' parting", "ΔH_kJ_per_mol": 566, "log10_of_the_prefactor_of_exp(−ΔH/RT)_per_s": 21.5}}, "400 °C": {"log10_of_the_rate_per_s": {"ωB97M-V": -22.4, "PBE0-D3(BJ)": -20.1, "r²SCAN-D4": -19.3, "ωB97M(2)": -22.4, "CCSD(T)": -22.6}, "spread_across_methods_in_powers_of_ten": 3.4, "in_ωB97M-V": {"set_by": "the products' parting", "ΔH_kJ_per_mol": 566, "log10_of_the_prefactor_of_exp(−ΔH/RT)_per_s": 21.5}}}, "species": [{"species": "B(OEt)3", "name": "triethoxyborane (TEB)", "formula": "C6H15BO3", "spin": "singlet", "starts_relaxed": {"by the learned potential": 48, "by DFT, until clearly higher": 3}, "in_PBE0-D3(BJ)": {"bonds_to_the_centre": [{"ligand": "OEt", "count": 3, "distances_Å": {"B–O": 1.364}, "bond_order": 1.07, "relaxed_force_constant_N_per_m": 605, "ligand's_intrinsic_charge_e": -0.22}], "angles_degrees": {"O–B–O": [120]}, "centre's_charge_e": {"intrinsic": 0.67, "Bader": 2.38}, "dipole_moment_D": 0.3, "highest_filled_level_eV": -8.01, "orbital_gap_eV": 7.88, "zero_point_energy_kJ_per_mol": 575.5, "entropy_at_298_K_J_per_mol_K": 454, "strongest_harmonic_infrared_bands_[cm⁻¹,km/mol]": [[1368, 487], [1401, 212], [1456, 423], [1523, 208], [3055, 185]], "atoms_Å": "B 0.000 0.000 0.000; C -2.081 -1.975 1.423; C -0.705 -2.162 0.828; O 0.072 -0.981 0.944; H -2.635 -1.212 0.875; H -2.646 -2.909 1.373; H -2.010 -1.672 2.469; H -0.780 -2.457 -0.222; H -0.159 -2.943 1.361; C -1.979 1.853 -1.705; C -0.907 0.855 -2.074; O -0.793 -0.166 -1.097; H -1.720 2.368 -0.779; H -2.090 2.601 -2.493; H -2.940 1.353 -1.569; H -1.155 0.355 -3.013; H 0.055 1.359 -2.201; C 0.741 1.960 2.422; C 1.538 1.347 1.294; O 0.732 1.142 0.146; H 0.287 2.900 2.107; H 1.388 2.161 3.279; H -0.050 1.281 2.744; H 1.984 0.402 1.611; H 2.344 2.017 0.987"}}, {"species": "B(OEt)2", "name": "diethoxoboron", "formula": "C4H10BO2", "spin": "doublet", "⟨S²⟩_in_ωB97M-V": 0.752, "starts_relaxed": {"by the learned potential": 32, "by DFT, until clearly higher": 3}, "in_PBE0-D3(BJ)": {"bonds_to_the_centre": [{"ligand": "OEt", "count": 1, "distances_Å": {"B–O": 1.348}, "bond_order": 1.2, "relaxed_force_constant_N_per_m": 622, "ligand's_intrinsic_charge_e": -0.19}, {"ligand": "OEt", "count": 1, "distances_Å": {"B–O": 1.338}, "bond_order": 1.22, "relaxed_force_constant_N_per_m": 662, "ligand's_intrinsic_charge_e": -0.18}], "angles_degrees": {"O–B–O": [124]}, "centre's_charge_e": {"intrinsic": 0.37, "Bader": 1.63}, "centre's_intrinsic_spin_population": 0.9, "dipole_moment_D": 1.97, "highest_filled_level_eV": -5.53, "orbital_gap_eV": 4.5, "zero_point_energy_kJ_per_mol": 381.5, "entropy_at_298_K_J_per_mol_K": 394, "strongest_harmonic_infrared_bands_[cm⁻¹,km/mol]": [[1068, 114], [1244, 83], [1366, 230], [1471, 250], [1527, 177]], "atoms_Å": "B 0.000 0.000 0.000; C 1.272 2.762 -1.434; C 1.402 1.262 -1.524; O 0.174 0.634 -1.177; H 1.062 3.070 -0.408; H 0.463 3.118 -2.074; H 2.200 3.241 -1.753; H 2.196 0.899 -0.866; H 1.637 0.953 -2.544; C -3.148 0.663 -0.179; C -2.307 -0.557 -0.464; O -1.144 -0.584 0.373; H -3.432 0.698 0.874; H -2.601 1.574 -0.423; H -4.059 0.640 -0.781; H -2.859 -1.472 -0.242; H -2.002 -0.583 -1.512"}}, {"species": "OEt", "name": "ethoxyl radical", "formula": "C2H5O", "smiles": "CC[O]", "spin": "doublet", "⟨S²⟩_in_ωB97M-V": 0.754}], "run_times": ["search over shapes, conformers and spins, with the learned potential OrbMol-v2, 3 runs (8 to 25 atoms): 22 to 128 s each on 4 vCPUs (AMD EPYC).", "PBE0-D3(BJ) relaxations and vibrations, in the DFT code, 2 runs (17 to 25 atoms): 65 to 110 s each on 8 vCPUs (AMD EPYC).", "single points in four functionals, with PBE0's charges and bond orders, in the DFT code, 2 runs (17 to 25 atoms): 38 to 94 s each on 8 vCPUs (AMD EPYC).", "PBE0-D3(BJ) relaxations and vibrations, in the DFT code (8 atoms): 45 s on 4 vCPUs (AMD EPYC).", "single points in four functionals, with PBE0's charges and bond orders, in the DFT code (8 atoms): 31 s on 4 vCPUs (AMD EPYC).", "CCSD(T) in a triple-zeta basis, and MP2 in a quadruple-zeta one, in the DFT code (25 atoms): 410 s on 32 vCPUs (AMD EPYC).", "CCSD(T) in a triple-zeta basis, and MP2 in a quadruple-zeta one, in the DFT code (17 atoms): 482 s on 16 vCPUs (AMD EPYC).", "CCSD(T) in a triple-zeta basis, and MP2 in a quadruple-zeta one, in the DFT code (8 atoms): 27 s on 8 vCPUs (AMD EPYC).", "PBE0-D3(BJ) single points of the two unrelaxed fragments, in the DFT code (17 atoms): 6 s on 8 vCPUs (AMD EPYC)."]}